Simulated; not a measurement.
{"formula": "Pd7Pt3Cu2", "space_group": "P2/m", "property": "Bader charges", "method": {"name": "r²SCAN, with Bader's analysis of the density", "program": "our DFT code", "known_error": "In our tests on over 100 crystals, our DFT code's and VASP's mean charges of an element differed by 0.01 e in the median, and by about 0.3 e at most, in perchlorates, where our DFT code's match a calculation with all the electrons."}, "notes": ["Sites are numbered by element in the order of the structure's list, and are given only where an element's atoms differ by 0.05 e or more.", "A Bader charge is not an oxidation state: in a salt it's usually smaller, and in an alloy it also counts how the atoms share the space.", "Our own script averages the atoms' charges, and gives any maximum of the density on a bond between two like atoms of a non-metal or metalloid to those atoms.", "Electrons between the atoms, as in an electride, count as an atom's unless the density has a maximum there.", "The values leave out spin–orbit coupling."], "caution": "The crystal's structure or ground state is in some doubt; see the notes after the results.", "values": {"mean_charges_e": {"Pd": 0.01, "Pt": -0.24, "Cu": 0.33}, "charges_of_unlike_sites_e": {"Pd1": 0.05, "Pd2": 0.0, "Pd3": 0.02, "Pd4": -0.02, "Pt1": -0.18, "Pt2": -0.27}, "mean_basin_volumes_Å3": {"Pd": 14.7, "Pt": 17.0, "Cu": 11.3}}, "structure": {"cell": {"a": 4.947, "b": 2.69, "c": 13.333, "beta": 95.91}, "sites": [["Pd", "1a", 0, 0, 0], ["Pd", "2m", 0.2729, 0, 0.8293], ["Pd", "2n", 0.2272, 0.5, 0.1719], ["Pd", "2n", 0.2502, 0.5, 0.5008], ["Pt", "1e", 0.5, 0.5, 0], ["Pt", "2m", 0.4614, 0, 0.3393], ["Cu", "2n", 0.0438, 0.5, 0.6718]], "relaxed_in": "r²SCAN", "starting_structure": "a calculated one from the Alexandria database"}, "ground_state": {"method": "r²SCAN", "program": "our DFT code", "energy_above_hull_meV_per_atom": 94, "magnetic_order": "ferromagnetic", "kind_of_order_is_decided_in_this_method": false}, "notes_on_the_results": {"notes": ["The remaining notes are on the crystal's structure and ground state.", "The magnetic order is undecided, since the lowest states are too close to rank with confidence. DFT often gives a metal weak moments that the real one lacks, so this one's may not be real.", "Spin–orbit coupling takes the ground state's largest spin moment from 0.25 to 0.04 μB."]}, "run_times": {"this_property": ["Our DFT code, r²SCAN single point with Bader charges (12 atoms, 504 k-points, spin-polarised): 2.0 min on 16 vCPUs (Intel Xeon)."]}}